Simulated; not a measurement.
{"formula": "MgV2O4", "space_group": "C2/c", "property": "infrared spectrum", "method": {"name": "r²SCAN+U (U = 1 eV on V), from the harmonic vibrations at Γ and the Born charges, with those charges from Berry phases, and with the electronic permittivity in HSE06", "program": "dft", "known_error": "In our tests of r²SCAN on 200 measured infrared and Raman lines of 41 crystals, half of the frequencies were within 1.6% and nine in ten within 7%, soft ones worst, but no intensity was compared with a measurement; none of those tests was on a magnet."}, "notes": ["In our tests HSE06's electronic permittivity was 5% below the measured one in MnO, and 7 to 25% below PBEsol+U's in four oxides.", "By symmetry, the optical modes are 7Ag + 8Bg, seen in Raman spectra alone; and 12Au + 12Bu, seen in infrared spectra alone.", "Only a few kinds of bond are examined in naming a mode's motion, so it may also stretch others.", "The magnetic order has less symmetry than the atoms, and the modes are averaged over its domains, so any splitting that it causes is left out.", "The lines are at their harmonic, transverse frequencies. Stability away from Γ wasn't calculated. Intensities are areas, averaged over directions and for a mole of the formula as it's written. A relative one has the largest as 100, and is null where symmetry forbids the line. Brackets give the direction of the field that is absorbed. Only the main shares of the kinetic energy are given.", "The remaining notes are on the crystal's structure and ground state.", "In our tests on oxides, the gap in r²SCAN with a U missed measured ones by 0.5 eV on average, and was about as often too wide as too narrow.", "r²SCAN+U can choose the wrong magnetic order, or give one to a crystal that really has none.", "With a U, an order of the d orbitals can distort a crystal far more than it really does."], "caution": "Some of these results are doubtful; see the notes after them.", "values": {"infrared_active_lines": 24, "strongest_line_cm-1": 406, "its_intensity_km_per_mol": 1063, "total_intensity_km_per_mol": 6653, "highest_polar_longitudinal_frequency_cm-1": 765, "lines": [{"frequency_cm-1": 188, "symmetry": "Bu (⊥ b)", "relative_intensity": 2, "raman_active": false, "kinetic_energy": "V 68%, O 18%"}, {"frequency_cm-1": 189, "symmetry": "Au (∥ b)", "relative_intensity": 9, "raman_active": false, "kinetic_energy": "V 66%, O 24%"}, {"frequency_cm-1": 199, "symmetry": "Bu (⊥ b)", "relative_intensity": 0, "raman_active": false, "kinetic_energy": "Mg 49%, V 30%, O 20%"}, {"frequency_cm-1": 204, "symmetry": "Au (∥ b)", "relative_intensity": 1, "raman_active": false, "kinetic_energy": "V 57%, Mg 24%, O 19%"}, {"frequency_cm-1": 211, "symmetry": "Bg", "relative_intensity": null, "raman_active": true, "kinetic_energy": "V 74%, O 26%"}, {"frequency_cm-1": 212, "symmetry": "Bu (⊥ b)", "relative_intensity": 5, "raman_active": false, "kinetic_energy": "V 63%, O 21%, Mg 16%"}, {"frequency_cm-1": 220, "symmetry": "Ag", "relative_intensity": null, "raman_active": true, "kinetic_energy": "V 75%, O 25%"}, {"frequency_cm-1": 223, "symmetry": "Bu (⊥ b)", "relative_intensity": 15, "raman_active": false, "kinetic_energy": "V 45%, O 34%, Mg 21%"}, {"frequency_cm-1": 228, "symmetry": "Bg", "relative_intensity": null, "raman_active": true, "kinetic_energy": "V 76%, O 24%"}, {"frequency_cm-1": 298, "symmetry": "Au (∥ b)", "relative_intensity": 0, "raman_active": false, "kinetic_energy": "V 50%, Mg 45%"}, {"frequency_cm-1": 313, "symmetry": "Au (∥ b)", "relative_intensity": 0, "raman_active": false, "kinetic_energy": "Mg 46%, V 43%"}, {"frequency_cm-1": 317, "symmetry": "Ag", "relative_intensity": null, "raman_active": true, "kinetic_energy": "O 100%"}, {"frequency_cm-1": 318, "symmetry": "Bg", "relative_intensity": null, "raman_active": true, "kinetic_energy": "O 95%"}, {"frequency_cm-1": 339, "symmetry": "Ag", "relative_intensity": null, "raman_active": true, "kinetic_energy": "O 97%"}, {"frequency_cm-1": 352, "symmetry": "Bg", "relative_intensity": null, "raman_active": true, "kinetic_energy": "O 99%", "motion": "stretches V–O"}, {"frequency_cm-1": 368, "symmetry": "Ag", "relative_intensity": null, "raman_active": true, "kinetic_energy": "O 96%"}, {"frequency_cm-1": 394, "symmetry": "Au (∥ b)", "relative_intensity": 10, "raman_active": false, "kinetic_energy": "O 70%, Mg 24%"}, {"frequency_cm-1": 396, "symmetry": "Bu (⊥ b)", "relative_intensity": 3, "raman_active": false, "kinetic_energy": "O 69%, Mg 29%"}, {"frequency_cm-1": 405, "symmetry": "Bu (⊥ b)", "relative_intensity": 58, "raman_active": false, "kinetic_energy": "O 45%, Mg 40%"}, {"frequency_cm-1": 406, "symmetry": "Au (∥ b)", "relative_intensity": 100, "raman_active": false, "kinetic_energy": "O 53%, Mg 31%, V 16%"}, {"frequency_cm-1": 415, "symmetry": "Bu (⊥ b)", "relative_intensity": 67, "raman_active": false, "kinetic_energy": "Mg 47%, O 43%"}, {"frequency_cm-1": 416, "symmetry": "Au (∥ b)", "relative_intensity": 6, "raman_active": false, "kinetic_energy": "V 58%, Mg 32%"}, {"frequency_cm-1": 422, "symmetry": "Bu (⊥ b)", "relative_intensity": 68, "raman_active": false, "kinetic_energy": "O 54%, V 34%", "motion": "stretches V–O"}, {"frequency_cm-1": 444, "symmetry": "Bu (⊥ b)", "relative_intensity": 5, "raman_active": false, "kinetic_energy": "V 45%, O 31%, Mg 24%"}, {"frequency_cm-1": 458, "symmetry": "Bg", "relative_intensity": null, "raman_active": true, "kinetic_energy": "O 89%"}, {"frequency_cm-1": 465, "symmetry": "Bu (⊥ b)", "relative_intensity": 1, "raman_active": false, "kinetic_energy": "V 52%, O 29%, Mg 19%", "motion": "stretches V–O"}, {"frequency_cm-1": 475, "symmetry": "Au (∥ b)", "relative_intensity": 7, "raman_active": false, "kinetic_energy": "O 67%, Mg 28%"}, {"frequency_cm-1": 486, "symmetry": "Bg", "relative_intensity": null, "raman_active": true, "kinetic_energy": "O 82%, V 18%", "motion": "stretches V–O"}, {"frequency_cm-1": 487, "symmetry": "Ag", "relative_intensity": null, "raman_active": true, "kinetic_energy": "O 88%", "motion": "stretches V–O"}, {"frequency_cm-1": 489, "symmetry": "Au (∥ b)", "relative_intensity": 1, "raman_active": false, "kinetic_energy": "O 69%, Mg 21%"}, {"frequency_cm-1": 495, "symmetry": "Au (∥ b)", "relative_intensity": 44, "raman_active": false, "kinetic_energy": "O 58%, Mg 25%, V 16%", "motion": "stretches V–O"}, {"frequency_cm-1": 542, "symmetry": "Bu (⊥ b)", "relative_intensity": 83, "raman_active": false, "kinetic_energy": "O 84%", "motion": "stretches V–O"}, {"frequency_cm-1": 545, "symmetry": "Au (∥ b)", "relative_intensity": 51, "raman_active": false, "kinetic_energy": "O 81%, V 16%", "motion": "stretches V–O"}, {"frequency_cm-1": 550, "symmetry": "Bu (⊥ b)", "relative_intensity": 84, "raman_active": false, "kinetic_energy": "O 84%, V 15%", "motion": "stretches V–O"}, {"frequency_cm-1": 552, "symmetry": "Bg", "relative_intensity": null, "raman_active": true, "kinetic_energy": "O 92%", "motion": "stretches V–O"}, {"frequency_cm-1": 569, "symmetry": "Ag", "relative_intensity": null, "raman_active": true, "kinetic_energy": "O 93%", "motion": "stretches V–O"}, {"frequency_cm-1": 599, "symmetry": "Bg", "relative_intensity": null, "raman_active": true, "kinetic_energy": "O 94%", "motion": "stretches V–O"}, {"frequency_cm-1": 654, "symmetry": "Au (∥ b)", "relative_intensity": 4, "raman_active": false, "kinetic_energy": "O 99%", "motion": "stretches V–O"}, {"frequency_cm-1": 684, "symmetry": "Ag", "relative_intensity": null, "raman_active": true, "kinetic_energy": "O 100%", "motion": "stretches V–O"}]}, "structure": {"cell": {"a": 8.364, "b": 8.391, "c": 5.933, "beta": 134.43}, "sites": [["Mg", "4c", 0.25, 0.25, 0], ["V", "4a", 0, 0, 0], ["V", "4e", 0, 0.3701, 0.25], ["O", "8f", 0.0021, 0.2375, 0.5124], ["O", "8f", 0.2363, 0.0027, 0.9899]], "relaxed_in": "r²SCAN+U (U = 1 eV on V)", "starting_structure": "a calculated one from the Alexandria database"}, "ground_state": {"method": "r²SCAN+U", "program": "dft", "energy_above_hull_meV_per_atom": 64, "magnetic_order": "antiferromagnetic"}, "notes_on_the_results": {"notes": ["The second strongest line, at 550 cm⁻¹, is 84% as strong as the strongest, so a small error could make them change places.", "The Born charges, as means over directions and each element's atoms, are 2.21 for Mg, 3.62 for V and −2.36 for O. A line's dipole needn't follow from the mean Born charges, since their principal values run from 2.68 to 4.58 for V and from −3.42 to −1.59 for O.", "The remaining notes are on the crystal's structure and ground state.", "The crystal's structure is within 0.1 Å of space group Imma.", "The crystal's relaxation began in space group Imma with 14 atoms in the primitive cell, and didn't keep that symmetry.", "The crystal lies 64 meV per atom above another structure of this formula, one from the Materials Project in space group I4_1/a."]}, "run_times": {"this_property": ["r²SCAN+U finite-difference Γ-point phonons with their ground state (28 atoms, 96 k-points, spin-polarised): 65 min on 16 vCPUs (Intel Xeon).", "r²SCAN+U single point with Berry-phase polarisation, 43 runs (28 atoms, 196 k-points, spin-polarised): 1.7 to 5.1 min each on 16 vCPUs, summing to 2.1 h.", "HSE06 single point (28 atoms, 32 k-points, spin-polarised): 30 min on 16 vCPUs (Intel Xeon).", "HSE06 DFPT permittivity and Born charges with their ground state (28 atoms, 32 k-points, further k-points of its own for the field's response, spin-polarised): 20 min on 32 vCPUs (Intel Xeon).", "Together these used 70 vCPU-hours."]}}